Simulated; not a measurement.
{"formula": "TiTaMoRu", "space_group": "F-43m", "property": "Mössbauer parameters", "of": {"nucleus": "99Ru"}, "method": {"name": "r²SCAN", "program": "dft", "known_error": "In our tests its isomer shifts missed 11 measured ones by 0.06 mm/s on average, of a range of 1.9."}, "notes": ["The parameters are for atoms at rest. Velocities are for the γ ray of 89.4 keV.", "The isomer shift is against Ru metal, from the density at the nucleus by a straight line that is fitted to the measured shifts of 11 sites. Four of those are complex ions, which we calculated in salts of our own choice.", "The values leave out spin–orbit coupling."], "values": {"sites": {"Ru": {"isomer_shift_mm_per_s": 0.07, "quadrupole_coupling_mm_per_s": 0}}}, "structure": {"cell": {"a": 6.29}, "sites": [["Ti", "4a", 0, 0, 0], ["Ta", "4b", 0.5, 0.5, 0.5], ["Mo", "4c", 0.25, 0.25, 0.25], ["Ru", "4d", 0.75, 0.75, 0.75]], "relaxed_in": "r²SCAN", "starting_structure": "a calculated one from the Alexandria database"}, "ground_state": {"method": "r²SCAN", "program": "dft", "energy_above_hull_meV_per_atom": 80, "magnetic_order": "none"}, "notes_on_the_results": {"notes": ["By Löwdin's projections, Ru's d orbitals hold 7.31 electrons. These counts move charge from anions to cations, so they compare only between sites with like neighbours, and to about 0.03 electron."]}, "run_times": {"this_property": ["r²SCAN single point with electric field gradients, 2 runs (4 atoms): 17 s (18×18×18 k-mesh) and 31 s (25×25×25 k-mesh) on 4 vCPUs (AMD EPYC).", "r²SCAN single point (4 atoms, 15×15×15 k-mesh): 14 s on 4 vCPUs (AMD EPYC).", "Together these used 4.1 vCPU-minutes."]}}